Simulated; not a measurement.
{"formula": "CuMg2WO6", "space_group": "P1", "property": "effective masses", "method": {"name": "r²SCAN without spin–orbit coupling or phonons, as the bare bands' conductivity masses, averaged over each edge's carriers at 300 K", "program": "The DFT code and BoltzTraP2 26.3.1"}, "notes": ["A carrier's mass is the harmonic mean over directions.", "The distance to the next band is the least at one k-point, among the states within 0.1 eV of the edge.", "The moments are held in their order, which a real crystal may have lost at 300 K. Another order, even of nearly the same energy, can halve or double a heavy mass.", "Values are capped at 50 mₑ. A heavier mass is only rough, and the interpolation's noise can make it far too light.", "The remaining notes are on the crystal's structure and ground state.", "r²SCAN can choose the wrong magnetic order, or give one to a crystal that really has none."], "caution": "Some of these results are doubtful; see the notes after them.", "structure": {"cell": {"a": 5.053, "b": 5.188, "c": 5.618, "alpha": 62.51, "beta": 63.24, "gamma": 61.49}, "sites": [["Cu", "1a", 0, 0, 0], ["Mg", "1a", 0.2397, 0.2397, 0.2452], ["Mg", "1a", 0.735, 0.7505, 0.7409], ["W", "1a", 0.5324, 0.5435, 0.3518], ["O", "1a", 0.1629, 0.8127, 0.5041], ["O", "1a", 0.3431, 0.6315, 0.0491], ["O", "1a", 0.4576, 0.1769, 0.5266], ["O", "1a", 0.6341, 0.9373, 0.0547], ["O", "1a", 0.8005, 0.4804, 0.5192], ["O", "1a", 0.9116, 0.3678, 0.056]], "relaxed_in": "r²SCAN", "starting_structure": "a calculated one from the Materials Project"}, "values": {"electron_mass_mₑ": 18, "electron_masses_by_direction_mₑ": {"at 7° from a": 7.8, "at 22° from c": 35, "at 10° from the normal to the ac plane": "over 50"}, "electron_density_of_states_mass_mₑ": 17, "effective_density_of_conduction_states_at_300_K_per_cm3": 1.8e+21, "distance_to_the_next_conduction_band_of_its_spin_eV": 1.98, "hole_mass_mₑ": 1.8, "hole_masses_by_direction_mₑ": {"at 20° from the normal to the ac plane": 0.79, "at 8° from a": 2.8, "normal to the ab plane": "over 50"}, "hole_density_of_states_mass_mₑ": 4.1, "effective_density_of_valence_states_at_300_K_per_cm3": 2.1e+20, "distance_to_the_next_valence_band_of_its_spin_eV": 0.34}, "ground_state": {"method": "r²SCAN", "program": "dft", "energy_above_hull_meV_per_atom": 93, "magnetic_order": "antiferromagnetic"}, "notes_on_the_results": {"notes": ["Electrons: 7.83 mₑ at 7° from a, 35.2 at 22° from c and 93 at 10° from the normal to the ac plane, with a harmonic mean of 18.0. Their density-of-states mass, with all bands and valleys, is 17.0 mₑ. At the edge's own wavevector, the next band of its spin lies 2.22 eV higher. Among the states within 0.1 eV of the edge, that vertical distance falls to about 1.98 eV.", "Holes: 0.79 mₑ at 20° from the normal to the ac plane, 2.79 at 8° from a and 94 normal to the ab plane, with a harmonic mean of 1.83. Their density-of-states mass, with all bands and valleys, is 4.12 mₑ. At the edge's own wavevector, the next band of its spin lies 0.47 eV lower. Among the states within 0.1 eV of the edge, that vertical distance falls to about 0.34 eV.", "The gap of these bands, 0.90 eV, is well under HSE06's, 3.09, but HSE06 can overstate the gaps of such compounds, so either may be the nearer.", "The magnetic cell is twice as large as the crystal's primitive cell. That folds the bands, so the next band can be the same one, brought from another wavevector.", "The remaining notes are on the crystal's structure and ground state.", "Without a U, the gap in r²SCAN of a compound with moments on an open d shell can be several times too narrow."], "on_the_method": {"known_error": "We have no test on magnets or on bands as narrow as its electrons', whose masses depend strongly on the functional, and whose real carriers often hop as small polarons."}}, "run_times": {"this_property": ["r²SCAN single point with band energies, 6 runs (20 atoms, 192 k-points, spin-polarised): from 34 s (bands at 1 k-point) to 2.1 min (bands at 320 k-points) on 16 vCPUs, summing to 8.7 min.", "BoltzTraP2, band interpolation and Boltzmann transport (20 atoms, 6 bands, 656 irreducible k-points): 13 s on 4 vCPUs (Intel Xeon).", "Together these used 2.3 vCPU-hours."]}}